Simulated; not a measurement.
{"formula": "TiMn2", "space_group": "P6_3/mmc", "property": "phonon-limited electrical resistivity", "method": {"name": "An attempt at harmonic phonons and their coupling to each spin's electrons by linear response in PBEsol, without spin–orbit coupling", "program": "dft", "known_error": "It leaves out magnons and disorder of the spins, and in our tests it gave 0.24 to 0.79 times the measured resistivities of seven magnets that are ordered at 300 K, and Fe's current a polarisation of 21%, against 77% measured in a film (arXiv:2412.20531)."}, "notes": ["It's in PBEsol since the DFT code's linear response in r²SCAN doesn't take magnets.", "The remaining notes are on the crystal's structure and ground state.", "r²SCAN can give a metal moments that are too large, or that the real one lacks, and can choose the wrong order."], "caution": "The crystal's structure or ground state is in some doubt; see the notes after the results.", "structure": {"cell": {"a": 4.985, "c": 7.91}, "sites": [["Ti", "4f", "1/3", "2/3", 0.0695], ["Mn", "2a", 0, 0, 0], ["Mn", "6h", 0.8277, 0.6554, 0.25]], "relaxed_in": "r²SCAN", "starting_structure": "a measured one from the Crystallography Open Database"}, "values": {"resistivity_300K_microohm_cm": null}, "ground_state": {"method": "r²SCAN", "program": "dft", "energy_above_hull_meV_per_atom": 0, "magnetic_order": "antiferromagnetic"}, "notes_on_the_results": {"notes": ["No value is given. PBEsol loses its moments, so the response would be of another state than the ground state's. Either state may be the real one.", "The remaining notes are on the crystal's structure and ground state.", "Its volume ends 6% larger than in the measured structure from which it began, which is beyond the usual error.", "In its magnetic order, a distortion strains the crystal by up to 1.7% and shifts atoms by up to 0.09 Å, which is averaged out in the structure that is given."]}, "run_times": {"this_property": ["PBEsol single point (24 atoms, 45 k-points, spin-polarised): 31 s on 4 vCPUs (AMD EPYC).", "PBEsol single point, 2 runs (24 atoms, 320 k-points): 17 s and 29 s (spin-polarised) on 16 vCPUs (AMD EPYC).", "PBEsol relaxation, 2 runs (24 atoms, 128 k-points): 17 s (2 steps) and 45 s (spin-polarised, 7 steps) on 16 vCPUs (AMD EPYC).", "Together these used 31 vCPU-minutes."]}}